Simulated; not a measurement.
{"formula": "Pd4Au2Bi3", "space_group": "C2/m", "property": "Bader charges", "method": {"name": "r²SCAN, with Bader's analysis of the density", "program": "our DFT code", "known_error": "In our tests on over 100 crystals, our DFT code's and VASP's mean charges of an element differed by 0.01 e in the median, and by about 0.3 e at most, in perchlorates, where our DFT code's match a calculation with all the electrons."}, "notes": ["A Bader charge is not an oxidation state: in a salt it's usually smaller, and in an alloy it also counts how the atoms share the space.", "Our own script averages the atoms' charges, and gives any maximum of the density on a bond between two like atoms of a non-metal or metalloid to those atoms.", "Electrons between the atoms, as in an electride, count as an atom's unless the density has a maximum there.", "The values leave out spin–orbit coupling."], "values": {"mean_charges_e": {"Pd": -0.25, "Au": -0.37, "Bi": 0.58}, "mean_basin_volumes_Å3": {"Pd": 17.9, "Au": 22.0, "Bi": 22.2}}, "structure": {"cell": {"a": 9.756, "b": 3.725, "c": 10.035, "beta": 93.41}, "sites": [["Pd", "4i", 0.1342, 0, 0.4384], ["Pd", "4i", 0.3137, 0, 0.0878], ["Au", "4i", 0.3409, 0, 0.7805], ["Bi", "2a", 0, 0, 0], ["Bi", "4i", 0.4019, 0, 0.3531]], "relaxed_in": "r²SCAN", "starting_structure": "a calculated one from the Alexandria database"}, "ground_state": {"method": "r²SCAN", "program": "our DFT code", "energy_above_hull_meV_per_atom": 85, "magnetic_order": "none"}, "run_times": {"this_property": ["Our DFT code, r²SCAN single point with Bader charges (9 atoms, 540 k-points): 25 s on 16 vCPUs (Intel Xeon)."]}}